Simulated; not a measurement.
{"formula": "CaSiO3", "space_group": "P-1", "property": "vacancy", "of": {"defect": "Si vacancy", "site": ["Si", "2i", 0.2308, 0.1119, 0.3149], "charge": 0}, "method": {"name": "r²SCAN supercell, relaxed in a fixed cell", "program": "dft", "known_error": "In 25 pure metals the vacancy's energy was 0.3 eV from the measured one on average and up to 1.1 eV off, and five vacancies other than O's in compounds with a gap were 0.2 to 1.1 eV too low; no alloy or metallic compound was checked, and of magnetic compounds only two oxides, whose O vacancies were 0.3 and 0.9 eV too high."}, "notes": ["It is in a supercell of 90 atoms that repeats every 10.2 Å.", "In the compound the chemical potential of Si is at most its element's, and wherever it is lower, the vacancy costs less by as much.", "Only the neutral defect was calculated, though in a crystal with a gap a charged one may cost less.", "An element's sites are numbered in the order in which the structure lists them.", "The remaining notes are on the crystal's structure and ground state.", "The gap in r²SCAN is typically 20 to 30% too narrow, by our tests."], "caution": "Some of these results are doubtful; see the notes after them.", "structure": {"cell": {"a": 7.075, "b": 7.32, "c": 7.925, "alpha": 103.42, "beta": 95.33, "gamma": 90.05}, "sites": [["Ca", "2i", 0.0289, 0.2509, 0.0054], ["Ca", "2i", 0.2602, 0.9235, 0.6996], ["Ca", "2i", 0.2633, 0.4293, 0.7039], ["Si", "2i", 0.2302, 0.5462, 0.3152], ["Si", "2i", 0.2308, 0.1119, 0.3149], ["Si", "2i", 0.4434, 0.7763, 0.103], ["O", "2i", 0.0346, 0.5634, 0.1983], ["O", "2i", 0.0357, 0.036, 0.1963], ["O", "2i", 0.2348, 0.1266, 0.5183], ["O", "2i", 0.2358, 0.6328, 0.5199], ["O", "2i", 0.2724, 0.3208, 0.2801], ["O", "2i", 0.2998, 0.731, 0.9288], ["O", "2i", 0.3298, 0.2267, 0.9021], ["O", "2i", 0.4063, 0.6293, 0.2296], ["O", "2i", 0.4075, 0.9877, 0.2273]], "relaxed_in": "r²SCAN", "starting_structure": "a measured one from the Crystallography Open Database"}, "values": {"formation_energy_with_its_atom_put_in_its_element_eV": 12.63, "element_as": "Si (space group Fd-3m)", "change_of_net_moment_muB": 0.0}, "ground_state": {"method": "r²SCAN", "program": "dft", "energy_above_hull_meV_per_atom": 0, "magnetic_order": "none"}, "notes_on_the_results": {"notes": ["Of the sites that DFT relaxed, the cheapest is Si2. With no atom moved, it would take 18.54 eV in a run without spin, and perhaps far less with spin.", "Relaxing moves the nearest atoms: 4 O by between 0.50 Å inwards and 0.05 Å outwards. That counts only the distance from the site, and the whole move is up to 1.83 Å. The distances that shorten by 0.4 Å or more, to under 3.6 Å, are 1 Ca–O from 3.27 to 2.47 Å, 1 Ca–Si from 3.37 to 2.97 Å, 2 O–O from 2.72 to 1.45 Å, 1 Ca–O from 4.64 to 3.02 Å, 1 Ca–O from 4.48 to 3.34 Å, 1 Ca–O from 3.83 to 3.38 Å and 5 more, which may include new bonds.", "The crystal's gap in r²SCAN is 5.57 eV, and the vacancy leaves 4.0 electrons in it, about 0.7 eV above the valence band, and 2.0 electrons in it, about 1.1 eV above the valence band, and 2.0 empty states in it, about 4.7 eV above the valence band.", "One Ca lies 8.0 Å away, about as far as the supercell reaches, yet its bond to one O, which is 6.4 Å from the defect, goes from 2.54 to 2.67 Å. So the distortion may be that of the defect and its copies together, and a lone one's may differ. A learned potential (PET-OMat) gave DFT its first guess. It also pushed the atoms around this vacancy to look for other minima, and the lowest that it reached in that way led DFT to the form that counts. Such a search can miss a still lower one. Six further starting structures for DFT, on one of the sites, had a new bond or two between the vacancy's anions. Those gave no clearly lower form. Also relaxed: Si2 from a starting structure with bonded anions, 0.54 eV higher (its largest move is O's 1.52 Å, its shortest new contact is O–O at 1.41 Å and its highest filled level lies about 1.4 eV above the valence band); Si2 from its first guess, 0.61 eV higher (its largest move is O's 1.46 Å, its shortest new contact is O–O at 1.35 Å and its highest filled level lies about 1.4 eV above the valence band); Si2 from a starting structure with bonded anions, 0.96 eV higher (its largest move is O's 2.18 Å, its shortest new contact is O–O at 1.49 Å and its highest filled level lies about 1.4 eV above the valence band); Si2 from a starting structure with bonded anions, 1.30 eV higher; Si2 from a starting structure with bonded anions, 2.02 eV higher; Si2 from a starting structure with bonded anions, 3.35 eV higher. Further sites were relaxed only with that potential, which puts Si3 and Si1 higher, though it can misrank them."]}, "run_times": {"this_property": ["The learned potential PET-OMat, relaxations of a supercell with a vacancy (89 atoms, 3 defect positions): 2.8 min on 16 vCPUs (Intel Xeon).", "r²SCAN relaxation in a fixed cell, 10 runs (8 k-points): from 48 s (90 atoms, 6 steps) to 1.9 min (89 atoms, 17 steps) on 16 vCPUs (AMD EPYC), summing to 15 min.", "r²SCAN single point, 21 runs: from 14 s (30 atoms, 81 k-points) to 95 s (89 atoms, 3×3×3 k-mesh) on 16 vCPUs (AMD EPYC), summing to 19 min.", "r²SCAN single point (30 atoms, 24 k-points): 12 s on 4 vCPUs (AMD EPYC).", "Together these used 9.8 vCPU-hours.", "Its runs, timed or not, include those on the perfect crystal, but not any shared ones behind its element's energy."]}}